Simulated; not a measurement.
{"formula": "NiSO4·H2O", "space_group": "C2/c", "property": "relaxed structure and ground state", "method": {"name": "vdW-DF-cx", "program": "VASP 6.6.1", "in_general": "The crystal is relaxed with density functional theory in VASP, a plane-wave PAW code, using vdW-DF-cx, a nonlocal van der Waals functional, with spin. DFT starts from a learned potential's guess (PET-MAD or PET-OMat) where that lies near the starting structure, and from the starting structure too where the guess goes far. A few collinear magnetic orders are tried wherever a moment survives, and the relaxation keeps the starting symmetry unless such an order lowers it. All this is at 0 K, for perfectly ordered crystals, without zero-point energy, spin–orbit coupling or a Hubbard U. VASP gives the energies, forces and stresses, and our own optimiser moves the atoms and the cell, with the stress corrected for the finite cutoff.", "caveats": ["This functional's exchange is a GGA's, which makes a magnetic insulator's gap far too narrow, or closes it. In our test rev-vdW-DF2 gave NiCl₂ 1.0 eV, where HSE06 gave 4.2."]}, "notes": ["This functional's exchange is a GGA's, which makes a magnetic insulator's gap far too narrow, or closes it. In our test rev-vdW-DF2 gave NiCl₂ 1.0 eV, where HSE06 gave 4.2."], "structure": {"cell": {"a": 6.719, "b": 7.684, "c": 7.372, "beta": 117.07}, "sites": [["Ni", "4c", 0.25, 0.25, 0], ["H", "8f", 0.0903, 0.047, 0.7035], ["S", "4e", 0, 0.4118, 0.25], ["O", "4e", 0, 0.8762, 0.25], ["O", "8f", 0.0103, 0.3027, 0.0889], ["O", "8f", 0.2051, 0.4742, 0.8397]], "relaxed_in": "vdW-DF-cx", "starting_structure": "a measured one from the Crystallography Open Database", "before_relaxation": {"space_group": "C2/c", "cell": {"a": 6.804, "b": 7.618, "c": 7.399, "beta": 117.01}, "sites": [["Ni", "4c", 0.25, 0.25, 0], ["H", "8f", 0.065, 0.055, 0.706], ["S", "4e", 0, 0.4076, 0.25], ["O", "4e", 0, 0.8806, 0.25], ["O", "8f", 0.0178, 0.2977, 0.0953], ["O", "8f", 0.1995, 0.4789, 0.8445]]}}, "values": {"volume_Å3_per_atom": 9.41, "density_g_per_cm3": 3.39, "formation_energy_eV_per_atom": -1.154, "band_gap_eV": 1.47, "least_direct_gap_eV": 1.48, "magnetic_order": "antiferromagnetic", "net_spin_moment_μB_per_formula_unit": 0.0, "largest_atomic_spin_moment_μB": 1.58}, "measured": ["Measured at 113 K: a = 6.804 Å, b = 7.618 Å, c = 7.399 Å and β = 117.01° (Talla et al., American Mineralogist 105, 1472, 2020; COD 9017870). The relaxed volume is 0.8% smaller. In the measured cell, the relaxed fractional coordinates put every atom but H within 0.08 Å of its measured place, and every H within 0.20 Å. A measured place of H is often rough, above all where it was found with X-rays, which hardly see H and put it too near the atom that it is bonded to."], "notes_on_the_results": {"notes": ["Relaxed NiSO₄·H₂O: space group C2/c, 18 atoms in the primitive cell, 9.41 Å³ per atom, 3.39 g/cm³", "Neighbours: Ni has 6 O (2 at 2.03, 2 at 2.04 and 2 at 2.08 Å) [NiO₆ octahedron, angles 85 to 95°]. H has 1 O at 1.01 Å, and faces 1 O at 1.64 Å (O–H···O 161°). S has 4 O (2 at 1.48 and 2 at 1.51 Å). O1 has 2 H at 1.01 Å (109° apart) and 2 Ni at 2.08 Å (Ni–O–Ni 125°). O2 has 1 S at 1.48 Å and 1 Ni at 2.04 Å (S–O–Ni 135°). O3 has 1 S at 1.51 Å and 1 Ni at 2.03 Å (S–O–Ni 128°). The shortest Ni–Ni distance is 3.69 Å.", "DFT ends in this structure both from the starting structure and from a learned potential's guess.", "Formation energy: −1.154 eV per atom, from ferromagnetic fcc Ni (space group Fm-3m), H₂ molecules, orthorhombic S₈ (space group Fddd) and O₂ molecules.", "Magnetism: antiferromagnetic, with no net moment. Spins are opposed in all of the Ni–Ni pairs at 3.69 Å and in none at 5.10 Å. The spins form alternating (001) layers, 3.3 Å apart. The moments within atomic spheres, whose radii are about 0.4 of each atom's shortest bond and so grow with it, are Ni ±1.58, O3 ±0.04 μB.", "No state is clearly lower than this one, of those found from ten collinear starts. On the structure relaxed from parallel spins, rougher runs with fewer k-points give the states these energies in meV per Ni, by the share of Ni–Ni pairs that are opposed: all at 3.68 Å and half at 5.11 Å, −7.5; all at 3.68 Å and all at 5.11 Å, −6.1; this order (all at 3.68 Å and none at 5.11 Å), −6.0; half at 3.68 Å and half at 5.11 Å, −3.4; parallel, 0. With each relaxed and with the full k-points, this state lies 6.5 meV per Ni below parallel spins. The list leaves out further states, from −1.7 up.", "Band gap (vdW-DF-cx): 1.47 eV, indirect, from the zone-boundary point k = (0.5, 0.5, −0.5) to the zone-boundary point k = (1, 0, −0.5). The least direct gap is 1.48 eV, at the zone-boundary point k = (0.5, 0.5, −0.5). Here k is in the reciprocal axes of the conventional cell."]}, "run_times": {"this_calculation": ["VASP, vdW-DF-cx single point, 19 runs: from 37 s (18 atoms, 32 k-points, light settings) to 11 min (36 atoms, 64 k-points, spin-polarised) on 32 vCPUs, summing to 43 min.", "The learned potential PET-OMat, finite-difference Hessian to precondition DFT's relaxation, 4 runs: from 9 s (18 atoms) to 14 s (36 atoms) on 4 vCPUs (AMD EPYC), summing to 43 s.", "VASP, vdW-DF-cx relaxation, 4 runs (spin-polarised): from 3.4 min (18 atoms, 32 k-points, 4 steps) to 13 min (36 atoms, 24 k-points, 3 steps) on 32 vCPUs, summing to 30 min.", "VASP, vdW-DF-cx single point with band energies (18 atoms, 128 k-points, bands at 201 k-points, spin-polarised): 6.9 min on 32 vCPUs (Intel Xeon).", "Together these used 43 vCPU-hours."]}}